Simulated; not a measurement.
{"material": "amorphous Ta₀.₆Y₀.₄O₂.₁ on monolayer MoTe₂", "family": "amorphous insulators on monolayer channels", "design": {"channel": "MoTe2", "host": "Ta", "guest": "Y", "share": 0.4, "nitrogen": 0}, "what": "one periodic stack of amorphous Ta₀.₆Y₀.₄O₂.₁ and monolayer MoTe₂, with two interfaces", "formula": "Mo12Ta25Y17H8O92Te24", "method": "A stack is periodic, with one perfect trigonal prismatic sheet of 12 formula units between the two faces of a film of the insulator. The film was melted and quenched alone by the learned potential PET-MAD, with every mass set to 25 u, and four hydrogens on each face, which extra anions balance (two H₂O in an oxide). Restraints kept it within 21 Å, the anions apart, and each hydrogen on an anion near its face. That potential, with D3's dispersion, laid the sheet on the film and set the stack's height. Then r²SCAN+rVV10 relaxed its atoms for up to about eight steps at Γ, and r²SCAN at one other k-point lined up the sheet and the film's middle by the potentials at their atoms. The insulator's edges are medians over 6 cells of the glass alone, which PET-MAD quenched and r²SCAN relaxed. They are from PBE0 with 1/ε∞ of exact exchange, in one snapshot of PET-MAD's zero-point and 300 K vibrations. The sheet is cut from the 2H crystal, as r²SCAN+rVV10 relaxes that. Its edges are the free sheet's in HSE06, each moved as spin–orbit coupling moves r²SCAN's. The code is our DFT code, but for the crystal, the spin–orbit shifts and the glass's ε∞, which are VASP's.", "check_against_measurements": {"summary": "This method failed its check, against 20 barriers for holes by photoemission on MoS₂ and WS₂ of one or more layers. A change of insulator was 1.31 eV off (root mean square), where 0.5 was allowed and predicting no change gives 1.28. The values were 1.0 eV off, and the worst, one each of TiO₂ and ZnO, 2.5 eV. Three changes of channel on silica were 0.95 eV off, against 0.57. Six conduction edges by internal photoemission were from 0.4 eV too low to 1.4 eV too high. These figures are from before hydrogen was tethered to the anions in the melt. The channel's gap, which the barrier for electrons subtracts, is unchecked, as are the density, the permittivity and the bonds.", "properties": {}}, "caveats": ["The barriers rest on the dipoles of the film's faces, which the potential and the assumed amount of hydrogen set, and the standard errors leave that out. The potential feels no long-range field, and nothing keeps a film unpolarised. So a stack's barriers are for the film's middle, between faces whose own can differ by 2 eV. An insulator that is grown on a sheet may meet it quite differently, and its screening of the sheet's gap isn't included.", "A stack has a gap if r²SCAN gives it over 0.3 eV at its one k-point. The others are averaged in, and the mean is unsound if they are the majority.", "By our own rule, a cell is partly crystallised if its cations' strongest Bragg peak is over half a perfect crystal's. Glassy ones have 0.15 to 0.4 of it, and some lie between.", "The hybrid's gaps of these glasses can miss those of real films by about 2 eV either way. Silica's is 9.9 eV against a measured 8.9 (Afanas'ev and Stesmans, 2000).", "The quick quench leaves defects in some films, such as molecules of water, or silicon with under four anions."], "this_stack": {"electron_barrier_ev": 1.452, "hole_barrier_ev": 2.931, "r2scan_gap_at_one_k_point_ev": 1.511}, "mean_of_all_stacks": {"electron_barrier_ev": 1.229, "hole_barrier_ev": 3.156, "percent_with_a_gap": 100.0}, "partly_crystallised": false, "strongest_bragg_peak_of_the_cations": 0.187, "closest_pair_across_without_hydrogen": {"atoms": "Te–O", "angstrom": 2.92}, "hydrogens_on_no_anion": 0, "oxygens_with_two_or_more_hydrogens": 1, "quench_ps": 14.7, "structure_from_learned_potential": {"lattice_angstrom": [[12.271, 0.0, 0.0], [-6.135, 10.627, 0.0], [0.0, 0.0, 25.772]], "sites_fractional": [["Mo", 0.1816, 0.6797, 0.0692], ["Te", 0.8458, 0.3464, 0.9987], ["Te", 0.8473, 0.3457, 0.1371], ["Mo", 0.3464, 0.0128, 0.0684], ["Te", 0.0162, 0.6798, 0.9994], ["Te", 0.0137, 0.6801, 0.1381], ["Mo", 0.181, 0.1794, 0.0674], ["Te", 0.8472, 0.8446, 0.9966], ["Te", 0.8421, 0.8415, 0.1351], ["Mo", 0.3468, 0.5119, 0.0679], ["Te", 0.0144, 0.1794, 0.9974], ["Te", 0.0117, 0.1803, 0.1345], ["Mo", 0.5143, 0.8467, 0.0676], ["Te", 0.1816, 0.5144, 0.9981], ["Te", 0.18, 0.5113, 0.1378], ["Mo", 0.5137, 0.3445, 0.0677], ["Te", 0.1802, 0.012, 0.9982], ["Te", 0.1779, 0.0113, 0.1376], ["Mo", 0.6787, 0.6773, 0.0658], ["Te", 0.3477, 0.3452, 0.9975], ["Te", 0.3471, 0.3449, 0.138], ["Mo", 0.8453, 0.011, 0.0662], ["Te", 0.5114, 0.6787, 0.9974], ["Te", 0.5147, 0.6795, 0.1365], ["Mo", 0.6788, 0.1776, 0.068], ["Te", 0.3461, 0.8463, 0.9987], ["Te", 0.3487, 0.8472, 0.1382], ["Mo", 0.8478, 0.5137, 0.0684], ["Te", 0.5122, 0.177, 0.9981], ["Te", 0.5134, 0.1788, 0.1379], ["Mo", 0.013, 0.8453, 0.0676], ["Te", 0.6814, 0.5108, 0.9978], ["Te", 0.6802, 0.5135, 0.1369], ["Mo", 0.0147, 0.3482, 0.0667], ["Te", 0.6791, 0.0123, 0.997], ["Te", 0.6816, 0.0117, 0.1373], ["O", 0.0029, 0.8928, 0.5902], ["O", 0.1678, 0.5729, 0.3641], ["O", 0.3285, 0.9352, 0.4792], ["O", 0.4305, 0.2862, 0.3444], ["Y", 0.8692, 0.1633, 0.5657], ["Ta", 0.5595, 0.8995, 0.3755], ["Y", 0.8403, 0.9886, 0.7792], ["O", 0.3173, 0.1168, 0.8575], ["O", 0.2619, 0.1031, 0.6224], ["Ta", 0.2313, 0.9682, 0.2971], ["O", 0.5796, 0.0469, 0.6445], ["Ta", 0.5301, 0.9419, 0.7149], ["O", 0.9207, 0.617, 0.8912], ["O", 0.1015, 0.9067, 0.6937], ["Ta", 0.2161, 0.8581, 0.6631], ["O", 0.1087, 0.3756, 0.4346], ["Y", 0.6419, 0.2121, 0.4855], ["Ta", 0.0443, 0.875, 0.7646], ["O", 0.5902, 0.3372, 0.4432], ["O", 0.1498, 0.3229, 0.6548], ["Ta", 0.6192, 0.6639, 0.3173], ["O", 0.7763, 0.7495, 0.2848], ["O", 0.5478, 0.7671, 0.3288], ["Y", 0.0296, 0.4549, 0.503], ["O", 0.7646, 0.9881, 0.6099], ["O", 0.9125, 0.2698, 0.6367], ["Ta", 0.2579, 0.8049, 0.5231], ["O", 0.1225, 0.3082, 0.7577], ["Y", 0.944, 0.4858, 0.6312], ["Ta", 0.1257, 0.0684, 0.5796], ["O", 0.4218, 0.867, 0.7737], ["Ta", 0.5869, 0.2004, 0.623], ["O", 0.5564, 0.461, 0.5897], ["O", 0.6391, 0.6145, 0.3817], ["O", 0.5525, 0.3534, 0.892], ["O", 0.5478, 0.1064, 0.8474], ["O", 0.741, 0.8724, 0.509], ["O", 0.4623, 0.7991, 0.6677], ["Y", 0.3794, 0.3155, 0.6307], ["Ta", 0.2418, 0.4744, 0.3905], ["O", 0.8742, 0.2552, 0.7544], ["O", 0.0309, 0.4472, 0.702], ["Ta", 0.9944, 0.259, 0.6957], ["O", 0.3434, 0.3929, 0.4282], ["O", 0.3382, 0.3798, 0.8307], ["O", 0.5951, 0.1104, 0.7486], ["O", 0.6796, 0.5295, 0.8061], ["O", 0.8022, 0.6705, 0.6129], ["O", 0.543, 0.8237, 0.4496], ["O", 0.7416, 0.3536, 0.7899], ["Y", 0.7343, 0.7362, 0.4504], ["O", 0.5154, 0.5262, 0.278], ["O", 0.9382, 0.0595, 0.3279], ["Ta", 0.4082, 0.6519, 0.492], ["O", 0.062, 0.3037, 0.5364], ["O", 0.2638, 0.4141, 0.3292], ["O", 0.52, 0.2738, 0.6682], ["O", 0.3627, 0.9744, 0.6985], ["O", 0.3291, 0.5779, 0.7557], ["O", 0.4131, 0.7753, 0.5389], ["O", 0.7597, 0.0685, 0.831], ["O", 0.5294, 0.1844, 0.5565], ["O", 0.0316, 1.0, 0.796], ["O", 0.3777, 0.6189, 0.4194], ["O", 0.0391, 0.7051, 0.6244], ["O", 0.1363, 0.2511, 0.2567], ["O", 0.8024, 0.2982, 0.871], ["Ta", 0.9131, 0.4322, 0.754], ["O", 0.9343, 0.8812, 0.4231], ["O", 0.2134, 0.6532, 0.4856], ["O", 0.5935, 0.0102, 0.3169], ["O", 0.9511, 0.0091, 0.218], ["O", 0.8351, 0.4903, 0.7063], ["O", 0.7353, 0.914, 0.3965], ["O", 0.0969, 0.803, 0.5182], ["O", 0.5527, 0.635, 0.5074], ["O", 0.0488, 0.9113, 0.2925], ["O", 0.1829, 0.7869, 0.2996], ["Ta", 0.1995, 0.4119, 0.5895], ["O", 0.1065, 0.7625, 0.4101], ["Y", 0.3468, 0.3333, 0.2817], ["O", 0.1152, 0.5047, 0.5879], ["O", 0.284, 0.8632, 0.5947], ["O", 0.2626, 0.9902, 0.3651], ["Ta", 0.6559, 0.6236, 0.571], ["O", 0.632, 0.6047, 0.7177], ["Ta", 0.4375, 0.3071, 0.4153], ["Ta", 0.6972, 0.1706, 0.8129], ["Y", 0.1815, 0.2598, 0.4802], ["Ta", 0.9503, 0.7103, 0.5656], ["O", 0.9323, 0.0871, 0.7048], ["Y", 0.5727, 0.8892, 0.5946], ["Y", 0.3915, 0.0383, 0.7896], ["O", 0.1207, 0.0603, 0.5072], ["O", 0.2439, 0.2732, 0.5659], ["O", 0.7196, 0.7928, 0.8133], ["Y", 0.7523, 0.4549, 0.8667], ["Y", 0.2272, 0.699, 0.7794], ["O", 0.0062, 0.1036, 0.6042], ["Ta", 0.7516, 0.693, 0.7728], ["O", 0.3624, 0.5037, 0.621], ["Y", 0.6274, 0.4103, 0.7325], ["O", 0.7456, 0.3278, 0.6166], ["O", 0.2926, 0.4954, 0.5203], ["O", 0.106, 0.1301, 0.4093], ["O", 0.1881, 0.6906, 0.8716], ["O", 0.613, 0.7241, 0.6133], ["O", 0.863, 0.8368, 0.7265], ["O", 0.2344, 0.1198, 0.2689], ["Ta", 0.4198, 0.2817, 0.8466], ["Ta", 0.7038, 0.9771, 0.471], ["O", 0.9187, 0.718, 0.7922], ["Ta", 0.2906, 0.4124, 0.7649], ["Ta", 0.0448, 0.0626, 0.2736], ["Y", 0.4794, 0.6313, 0.6815], ["Ta", 0.9357, 0.0268, 0.4015], ["O", 0.0292, 0.5475, 0.7981], ["Y", 0.1643, 0.9597, 0.4447], ["O", 0.3267, 0.1648, 0.4488], ["O", 0.1889, 0.8724, 0.7899], ["O", 0.6615, 0.0477, 0.5275], ["O", 0.9325, 0.5529, 0.5474], ["O", 0.7916, 0.6679, 0.5167], ["O", 0.4729, 0.2597, 0.7821], ["O", 0.6289, 0.0537, 0.4205], ["O", 0.8357, 0.2977, 0.5069], ["Y", 0.8689, 0.9177, 0.6463], ["Ta", 0.2084, 0.7426, 0.3661], ["O", 0.8847, 0.0973, 0.4577], ["O", 0.3834, 0.0103, 0.2607], ["O", 0.3838, 0.8384, 0.3787], ["O", 0.6679, 0.9259, 0.7285], ["O", 0.3883, 0.3985, 0.7133], ["O", 0.1917, 0.7217, 0.7002], ["H", 0.6276, 0.0987, 0.3225], ["H", 0.1014, 0.3026, 0.2669], ["H", 0.4504, 0.9956, 0.2719], ["H", 0.8676, 0.7939, 0.2877], ["H", 0.2302, 0.7497, 0.8991], ["H", 0.0964, 0.6541, 0.8777], ["H", 0.9405, 0.6869, 0.8684], ["H", 0.8281, 0.2641, 0.8989]]}, "structure_after_r2scan": {"lattice_angstrom": [[12.271, 0.0, 0.0], [-6.135, 10.627, 0.0], [0.0, 0.0, 25.772]], "sites_fractional": [["Mo", 0.209, 0.6826, 0.0691], ["Te", 0.8746, 0.3518, 0.9997], ["Te", 0.8757, 0.3506, 0.1365], ["Mo", 0.3734, 0.0183, 0.0683], ["Te", 0.045, 0.6853, 0.9993], ["Te", 0.0423, 0.6853, 0.1385], ["Mo", 0.2063, 0.1815, 0.0671], ["Te", 0.8748, 0.8491, 0.9968], ["Te", 0.8713, 0.8473, 0.1356], ["Mo", 0.3744, 0.5181, 0.0679], ["Te", 0.0413, 0.1841, 0.9967], ["Te", 0.0387, 0.1839, 0.1345], ["Mo", 0.5435, 0.8518, 0.067], ["Te", 0.2106, 0.5199, 0.9972], ["Te", 0.2083, 0.5159, 0.1385], ["Mo", 0.5432, 0.3495, 0.0677], ["Te", 0.2074, 0.0162, 0.9971], ["Te", 0.2054, 0.0162, 0.1379], ["Mo", 0.7059, 0.6807, 0.066], ["Te", 0.3749, 0.3498, 0.9985], ["Te", 0.374, 0.3488, 0.137], ["Mo", 0.8722, 0.0162, 0.0661], ["Te", 0.5397, 0.6833, 0.997], ["Te", 0.543, 0.6849, 0.1368], ["Mo", 0.7055, 0.1807, 0.0677], ["Te", 0.3738, 0.851, 0.9988], ["Te", 0.3771, 0.8516, 0.1375], ["Mo", 0.8757, 0.5204, 0.0682], ["Te", 0.54, 0.1819, 0.9976], ["Te", 0.5414, 0.1832, 0.1381], ["Mo", 0.042, 0.8506, 0.0676], ["Te", 0.709, 0.5151, 0.9976], ["Te", 0.708, 0.5181, 0.1377], ["Mo", 0.0452, 0.3537, 0.0665], ["Te", 0.707, 0.0177, 0.9962], ["Te", 0.7091, 0.0163, 0.1376], ["O", 0.0328, 0.8983, 0.589], ["O", 0.1696, 0.5769, 0.3628], ["O", 0.3255, 0.9358, 0.4813], ["O", 0.4352, 0.2928, 0.339], ["Y", 0.87, 0.1536, 0.5647], ["Ta", 0.5533, 0.8959, 0.3768], ["Y", 0.8269, 0.9879, 0.7784], ["O", 0.312, 0.1216, 0.8586], ["O", 0.272, 0.1125, 0.6262], ["Ta", 0.2079, 0.9576, 0.2922], ["O", 0.5728, 0.0458, 0.6464], ["Ta", 0.5168, 0.9409, 0.7161], ["O", 0.9237, 0.6188, 0.8911], ["O", 0.0858, 0.915, 0.6934], ["Ta", 0.2038, 0.8684, 0.6637], ["O", 0.107, 0.3744, 0.4341], ["Y", 0.6391, 0.2101, 0.4854], ["Ta", 0.0318, 0.8789, 0.7659], ["O", 0.59, 0.3348, 0.4406], ["O", 0.1432, 0.3173, 0.6544], ["Ta", 0.6113, 0.6586, 0.3161], ["O", 0.7681, 0.7408, 0.2845], ["O", 0.5471, 0.7682, 0.3305], ["Y", 0.0228, 0.4486, 0.5024], ["O", 0.7674, 0.9784, 0.6109], ["O", 0.9084, 0.263, 0.6346], ["Ta", 0.2549, 0.8044, 0.5247], ["O", 0.1147, 0.3071, 0.7571], ["Y", 0.935, 0.4806, 0.6293], ["Ta", 0.1409, 0.075, 0.5797], ["O", 0.4067, 0.8687, 0.7745], ["Ta", 0.5792, 0.1983, 0.6236], ["O", 0.5622, 0.4755, 0.5934], ["O", 0.6266, 0.6032, 0.3804], ["O", 0.5522, 0.3565, 0.8917], ["O", 0.537, 0.1023, 0.8488], ["O", 0.7185, 0.8532, 0.513], ["O", 0.4481, 0.7987, 0.6692], ["Y", 0.3813, 0.3255, 0.6329], ["Ta", 0.2381, 0.4751, 0.3894], ["O", 0.8651, 0.2507, 0.7524], ["O", 0.0223, 0.4442, 0.7004], ["Ta", 0.9873, 0.2555, 0.6954], ["O", 0.343, 0.3894, 0.4268], ["O", 0.3339, 0.3844, 0.8313], ["O", 0.5839, 0.1111, 0.7495], ["O", 0.6756, 0.5304, 0.8073], ["O", 0.8052, 0.7145, 0.6078], ["O", 0.5254, 0.8242, 0.4519], ["O", 0.7346, 0.3513, 0.7902], ["Y", 0.7223, 0.7233, 0.449], ["O", 0.5039, 0.5263, 0.2759], ["O", 0.9249, 0.0513, 0.3342], ["Ta", 0.3944, 0.651, 0.4928], ["O", 0.0608, 0.3001, 0.5355], ["O", 0.2609, 0.4123, 0.3294], ["O", 0.5196, 0.28, 0.6682], ["O", 0.3513, 0.9792, 0.6983], ["O", 0.3159, 0.5796, 0.7569], ["O", 0.4086, 0.7768, 0.5422], ["O", 0.7499, 0.0679, 0.8309], ["O", 0.5249, 0.1839, 0.5566], ["O", 0.0176, 0.0014, 0.7983], ["O", 0.3755, 0.6156, 0.4199], ["O", 0.0105, 0.6909, 0.6259], ["O", 0.1224, 0.2474, 0.2566], ["O", 0.7925, 0.2958, 0.8719], ["Ta", 0.9036, 0.4278, 0.7524], ["O", 0.9265, 0.8725, 0.4268], ["O", 0.2187, 0.653, 0.4862], ["O", 0.6042, 0.0169, 0.3221], ["O", 0.9201, 0.0173, 0.2229], ["O", 0.8241, 0.4852, 0.7055], ["O", 0.7254, 0.901, 0.4029], ["O", 0.0904, 0.7905, 0.5159], ["O", 0.5405, 0.6283, 0.5062], ["O", 0.0284, 0.9044, 0.2839], ["O", 0.1619, 0.776, 0.2962], ["Ta", 0.1932, 0.409, 0.5899], ["O", 0.1045, 0.7577, 0.4108], ["Y", 0.3372, 0.3313, 0.2785], ["O", 0.1085, 0.5014, 0.5866], ["O", 0.2669, 0.8609, 0.5958], ["O", 0.244, 0.971, 0.3603], ["Ta", 0.6465, 0.635, 0.5689], ["O", 0.6242, 0.6042, 0.7184], ["Ta", 0.4404, 0.3087, 0.41], ["Ta", 0.6857, 0.1687, 0.8143], ["Y", 0.1874, 0.2638, 0.4803], ["Ta", 0.9436, 0.7086, 0.5635], ["O", 0.9276, 0.0847, 0.7042], ["Y", 0.5727, 0.8905, 0.5978], ["Y", 0.3813, 0.0412, 0.7917], ["O", 0.1461, 0.0683, 0.5075], ["O", 0.2476, 0.2764, 0.5667], ["O", 0.7057, 0.7913, 0.8131], ["Y", 0.7518, 0.4577, 0.8676], ["Y", 0.2137, 0.6999, 0.7793], ["O", 0.0103, 0.0981, 0.6009], ["Ta", 0.7415, 0.6927, 0.7737], ["O", 0.3533, 0.5043, 0.6225], ["Y", 0.6212, 0.41, 0.7343], ["O", 0.7391, 0.3205, 0.6169], ["O", 0.2874, 0.4908, 0.5206], ["O", 0.0968, 0.1214, 0.4144], ["O", 0.1757, 0.6922, 0.8699], ["O", 0.5886, 0.7182, 0.6133], ["O", 0.8537, 0.8361, 0.7275], ["O", 0.2149, 0.1171, 0.2751], ["Ta", 0.4155, 0.287, 0.8483], ["Ta", 0.69, 0.9658, 0.4752], ["O", 0.9101, 0.722, 0.7944], ["Ta", 0.2814, 0.4152, 0.7665], ["Ta", 0.0232, 0.0614, 0.2752], ["Y", 0.4697, 0.6327, 0.6833], ["Ta", 0.9265, 0.0183, 0.4071], ["O", 0.0174, 0.5445, 0.7967], ["Y", 0.1648, 0.9584, 0.443], ["O", 0.3307, 0.1588, 0.438], ["O", 0.1782, 0.8787, 0.7895], ["O", 0.6577, 0.0446, 0.5314], ["O", 0.9245, 0.5494, 0.5461], ["O", 0.7819, 0.6586, 0.5157], ["O", 0.4658, 0.2619, 0.7834], ["O", 0.6292, 0.0524, 0.4243], ["O", 0.8333, 0.2923, 0.507], ["Y", 0.8837, 0.9157, 0.6452], ["Ta", 0.2023, 0.7448, 0.3624], ["O", 0.8743, 0.0822, 0.4655], ["O", 0.3564, 0.0029, 0.252], ["O", 0.3793, 0.8396, 0.3741], ["O", 0.6523, 0.9222, 0.73], ["O", 0.3817, 0.4057, 0.7148], ["O", 0.1748, 0.7306, 0.7006], ["H", 0.6427, 0.1053, 0.3295], ["H", 0.0788, 0.2924, 0.2487], ["H", 0.4254, 0.9909, 0.2622], ["H", 0.8602, 0.7876, 0.2835], ["H", 0.2218, 0.7497, 0.8977], ["H", 0.0844, 0.6553, 0.8783], ["H", 0.9395, 0.693, 0.8718], ["H", 0.8178, 0.2631, 0.9006]]}, "definitions": "The barrier for holes is the channel's valence edge less the insulator's, and that for electrons is the insulator's conduction edge less the channel's. By our own rule, the glass's valence edge passes over one filled level for every 20 anions, which in oxides usually puts it 0.2 to 0.7 eV under the highest, and with nitrogen can put it further. Its conduction edge passes over up to as many empty levels that are spread over fewer than ten atoms.", "run_times": ["r²SCAN and HSE06 on the channel in our DFT code, 2 runs (3 to 12 atoms): 17 to 235 s each on 16 vCPUs (AMD EPYC, Intel Xeon).", "melt, quench and vibrations of the glass with PET-MAD, 6 runs (99 atoms): 1,060 to 2,200 s each on 4 vCPUs (AMD EPYC, Intel Xeon).", "r²SCAN relaxation of the glass in our DFT code, 6 runs (99 atoms): 220 to 513 s each on 16 vCPUs (AMD EPYC, Intel Xeon).", "levels of the glass in our DFT code, once with HSE06 and twice with dielectric-dependent PBE0, 6 runs (99 atoms): 176 to 459 s each on 16 vCPUs (AMD EPYC, Intel Xeon).", "melt and quench of the film with PET-MAD, 16 runs (142 atoms): 1,502 to 2,616 s each on 4 vCPUs (AMD EPYC, Intel Xeon).", "relaxation of the sheet on the film with PET-MAD and D3, 16 runs (178 atoms): 366 to 840 s each on 4 vCPUs (AMD EPYC, Intel Xeon).", "r²SCAN+rVV10 relaxation of the stack in our DFT code, 16 runs (178 atoms): 103 to 316 s each on 16 vCPUs (AMD EPYC, Intel Xeon)."]}